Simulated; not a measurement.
{"formula": "PdRuTe4", "space_group": "P2_1/c", "property": "electric field gradients and quadrupole couplings", "method": {"name": "r²SCAN", "program": "our DFT code", "known_error": "In our tests on 74 crystals, 83 quadrupole couplings of various elements lay typically 10% from the measured ones, and within 25% four times in five, though small ones can be far off."}, "notes": ["The gradients are for atoms at rest. Vzz is the tensor's principal value of largest size. A coupling is the size of eQVzz/h, for the isotope's tabulated quadrupole moment Q (Stone, IAEA, INDC(NDS)-0833, 2021). A site's number counts its element's sites in the structure's order.", "Spin–orbit coupling is left out, which can move the gradients at and beside Te. In our tests it moved some heavy elements' by next to nothing, and Bi's in Bi₂Se₃ by over half.", "The gradient at Pd is what is left of large parts that cancel. In our repeats of gradients over 0.3 × 10²¹ V/m² that passed our other checks, our DFT code's and VASP's sizes differed by over a quarter at 3 of 36 sites of Pd and 12 of 55 of Pt."], "caution": "Some of these results are doubtful; see the notes after them.", "structure": {"cell": {"a": 6.566, "b": 6.585, "c": 6.545, "beta": 90.88}, "sites": [["Pd", "2a", 0, 0, 0], ["Ru", "2d", 0.5, 0, 0.5], ["Te", "4e", 0.1353, 0.1236, 0.3807], ["Te", "4e", 0.3833, 0.6322, 0.3659]], "relaxed_in": "r²SCAN", "starting_structure": "a calculated one from the Alexandria database"}, "values": {"sites": {"Pd": {"Vzz_1e21_V_per_m2": -1.26, "asymmetry": 0.16, "Vzz_axis": "at 37° to its shortest bond (to Te)", "isotope": "105Pd", "quadrupole_coupling_size_MHz": 20.1, "highest_NQR_line_MHz": 6.0}, "Ru": {"Vzz_1e21_V_per_m2": -3.97, "asymmetry": 0.34, "isotope": "101Ru", "quadrupole_coupling_size_MHz": 44.1, "highest_NQR_line_MHz": 13.0}, "Te1": {"Vzz_1e21_V_per_m2": 25.9, "asymmetry": 0.65}, "Te2": {"Vzz_1e21_V_per_m2": 28.0, "asymmetry": 0.15}}}, "ground_state": {"method": "r²SCAN", "program": "our DFT code", "energy_above_hull_meV_per_atom": 54, "magnetic_order": "none"}, "notes_on_the_results": {"notes": ["At Pd, a coarser mesh of k-points changes the gradient by 8%.", "By Löwdin's projections, Pd's d orbitals hold 9.27 electrons, and dxy + dx²−y² − (dxz + dyz)/2 − dz² is −0.03, with z along the axis of Vzz. These counts move charge from anions to cations, so they compare only between sites with like neighbours, and to about 0.03 electron. A positive imbalance makes Vzz more positive, but uneven p orbitals, which aren't counted, often outweigh it.", "At Ru, Te1 and Te2, a coarser mesh of k-points may change the gradient by up to a quarter, or by 0.04 × 10²¹ V/m² where it is small."]}, "run_times": {"this_property": ["Our DFT code, r²SCAN single point with electric field gradients, 2 runs (12 atoms): 10 s (320 k-points) and 49 s (686 k-points) on 16 vCPUs.", "Our DFT code, r²SCAN single point (12 atoms, 320 k-points): 32 s on 16 vCPUs (Intel Xeon).", "Together these used 24 vCPU-minutes."]}}